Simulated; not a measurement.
{"formula": "LaRhCuSn2", "space_group": "P4/nmm", "property": "electric field gradients and quadrupole couplings", "method": {"name": "r²SCAN", "program": "dft", "known_error": "In our tests on 74 crystals, 83 quadrupole couplings of various elements lay typically 10% from the measured ones, and within 25% four times in five, though small ones can be far off."}, "notes": ["Spin–orbit coupling is left out, which can move the gradients at and beside Sn. In our tests it moved some heavy elements' by next to nothing, and Bi's in Bi₂Se₃ by over half."], "caution": "Some of these results are doubtful; see the notes after them.", "values": {"sites": null}, "structure": {"origin_choice": 2, "cell": {"a": 4.469, "c": 10.784}, "sites": [["La", "2c", 0.25, 0.25, 0.2423], ["Rh", "2a", 0.75, 0.25, 0], ["Cu", "2c", 0.25, 0.25, 0.6333], ["Sn", "2b", 0.75, 0.25, 0.5], ["Sn", "2c", 0.25, 0.25, 0.87]], "relaxed_in": "r²SCAN", "starting_structure": "a calculated one from the Open Quantum Materials Database"}, "ground_state": {"method": "r²SCAN", "program": "dft", "energy_above_hull_meV_per_atom": 30, "magnetic_order": "none"}, "notes_on_the_results": {"notes": ["The gradients are for atoms at rest. Vzz is the tensor's principal value of largest size, in 10²¹ V/m², and η its asymmetry. C_Q is the size of eQVzz/h, for ⁶³Cu, which has spin 3/2 and Q = −220 mb (Stone, IAEA, INDC(NDS)-0833, 2021). A site's number counts its element's sites in the structure's order. None is given as a value, since a gradient at Cu didn't settle.", "The gradient at Cu didn't settle, since its Vzz of about −0.07 changes by 0.13 on a coarser mesh of k-points.", "Vzz at other sites: La +0.48, Rh −3.77, Sn1 −16.8, Sn2 −1.70.", "At another element's site that isn't called unsure, a coarser mesh of k-points may change the gradient by up to a quarter, or by 0.04 × 10²¹ V/m² where it is small."]}, "run_times": {"this_property": ["r²SCAN single point with electric field gradients (10 atoms, 1,960 k-points): 23 s on 16 vCPUs (AMD EPYC).", "r²SCAN single point with electric field gradients (10 atoms, 800 k-points): 82 s on 4 vCPUs (Intel Xeon).", "Together these used 12 vCPU-minutes."]}}